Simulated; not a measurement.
{"formula": "ScIrZnGa", "space_group": "F-43m", "property": "Bader charges", "method": {"name": "r²SCAN, with Bader's analysis of the density", "program": "our DFT code", "known_error": "In our tests on over 100 crystals, our DFT code's and VASP's mean charges of an element differed by 0.01 e in the median, and by about 0.3 e at most, in perchlorates, where our DFT code's match a calculation with all the electrons."}, "notes": ["A Bader charge is not an oxidation state: in a salt it's usually smaller, and in an alloy it also counts how the atoms share the space.", "Our own script averages the atoms' charges, and gives any maximum of the density on a bond between two like atoms of a non-metal or metalloid to those atoms.", "Electrons between the atoms, as in an electride, count as an atom's unless the density has a maximum there.", "The values leave out spin–orbit coupling."], "structure": {"cell": {"a": 6.222}, "sites": [["Sc", "4a", 0, 0, 0], ["Ir", "4b", 0.5, 0.5, 0.5], ["Zn", "4c", 0.25, 0.25, 0.25], ["Ga", "4d", 0.75, 0.75, 0.75]], "relaxed_in": "r²SCAN", "starting_structure": "a calculated one from the Alexandria database"}, "values": {"mean_charges_e": {"Sc": 1.52, "Ir": -1.62, "Zn": 0.08, "Ga": 0.02}, "mean_basin_volumes_Å3": {"Sc": 10.1, "Ir": 23.0, "Zn": 12.9, "Ga": 14.3}}, "ground_state": {"method": "r²SCAN", "program": "our DFT code", "energy_above_hull_meV_per_atom": 92, "magnetic_order": "none"}, "run_times": {"this_property": ["Our DFT code, r²SCAN single point with Bader charges (4 atoms, 15×15×15 k-mesh): 18 s on 4 vCPUs (Intel Xeon)."]}}